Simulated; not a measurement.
{"formula": "LaMgSb3", "space_group": "Pbcm", "property": "Mössbauer parameters", "of": {"nucleus": "121Sb"}, "method": {"name": "r²SCAN+rVV10", "program": "dft", "known_error": "In our tests its isomer shifts missed 16 measured ones by 0.5 mm/s on average, and its quadrupole couplings missed 83 measured ones of various elements, three of them Sb's, by 10% in the median."}, "notes": ["The parameters are for atoms at rest. Velocities are for the γ ray of 37.13 keV. The coupling is eQVzz, for the ground level's tabulated quadrupole moment Q of −543 mb (Stone, IAEA, INDC(NDS)-0833, 2021). A site's number counts its element's sites in the structure's order.", "The isomer shift is against InSb, from the density at the nucleus by a straight line that is fitted to the measured shifts of 16 sites. In our tests that line put InSb itself at +0.47 mm/s, and not at zero. How well it ranks similar crystals hasn't been tested.", "Spin–orbit coupling is left out, which can move the gradients at and beside Sb. In our tests it moved some heavy elements' by next to nothing, and Bi's in Bi₂Se₃ by over half."], "structure": {"cell": {"a": 13.48, "b": 6.131, "c": 6.727}, "sites": [["La", "4d", 0.1845, -0.0016, 0.25], ["Mg", "4c", 0.5929, 0.25, 0], ["Sb", "4c", 0.9993, 0.25, 0], ["Sb", "4d", 0.2687, 0.4872, 0.25], ["Sb", "4d", 0.4209, 0.1545, 0.25]], "relaxed_in": "r²SCAN+rVV10", "starting_structure": "a calculated one from the Alexandria database"}, "values": {"sites": {"Sb1": {"isomer_shift_mm_per_s": -1.06, "quadrupole_coupling_mm_per_s": 16.61, "Vzz_1e21_V_per_m2": -37.9, "asymmetry": 0.13, "Vzz_axis": "along a"}, "Sb2": {"isomer_shift_mm_per_s": 0.26, "quadrupole_coupling_mm_per_s": -13.41, "Vzz_1e21_V_per_m2": 30.6, "asymmetry": 0.24, "Vzz_axis": "towards a neighbouring Sb"}, "Sb3": {"isomer_shift_mm_per_s": -0.62, "quadrupole_coupling_mm_per_s": -15.03, "Vzz_1e21_V_per_m2": 34.3, "asymmetry": 0.33, "Vzz_axis": "towards a neighbouring Sb"}}, "mean_isomer_shift_mm_per_s": -0.47}, "ground_state": {"method": "r²SCAN+rVV10", "program": "dft", "energy_above_hull_meV_per_atom": 63, "magnetic_order": "none"}, "notes_on_the_results": {"notes": ["By Löwdin's projections, Sb1's valence shell holds 1.67 s and 3.42 p electrons, of which the p orbital along the axis of Vzz holds 1.38 electrons, and the two across it 1.02 each on average; Sb2's valence shell holds 1.65 s and 3.85 p electrons, of which the p orbital along the axis of Vzz holds 1.01 electrons, and the two across it 1.42 each on average; Sb3's valence shell holds 1.78 s and 3.94 p electrons, of which the p orbital along the axis of Vzz holds 1.03 electrons, and the two across it 1.45 each on average. These counts move charge from anions to cations, so they compare only between sites with like neighbours, and to about 0.03 electron. In our tests such counts followed large changes of a gradient, but not always those of about 10%. In a few test crystals an s electron was worth about −19 mm/s of shift, and a p electron +1."]}, "run_times": {"this_property": ["r²SCAN+rVV10 single point with electric field gradients, 2 runs (20 atoms): 24 s (336 k-points) and 29 s (168 k-points) on 16 vCPUs.", "r²SCAN+rVV10 single point (20 atoms, 168 k-points): 43 s on 16 vCPUs (Intel Xeon).", "Together these used 26 vCPU-minutes."]}}